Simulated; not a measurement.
{"formula": "C4H4BrN2NaO3", "space_group": "C2/c", "property": "lattice thermal conductivity", "of": {"temperature_K": 600}, "method": {"name": "the phonons' Boltzmann equation with three-phonon, four-phonon and isotope scattering, and wave-like tunnelling between branches, on forces from r²SCAN+rVV10", "program": "The DFT code, phono3py 4.13 and FourPhonon 1.3, with our own scripts for the force constants", "known_error": "In our tests near 300 K, some in PBEsol, crystals that were too anharmonic for this method or had imaginary modes came out at 0.3 to 4 times the measured value."}, "notes": ["Wavevectors q are in the reciprocal axes of the conventional cell.", "The remaining notes are on the crystal's structure and ground state.", "The gap in r²SCAN+rVV10 is typically 20 to 30% too narrow, by our tests."], "caution": "Some of these results are doubtful; see the notes after them.", "values": {"conductivity_W_per_m_K": null}, "structure": {"cell": {"a": 14.031, "b": 7.128, "c": 13.854, "beta": 103.03}, "sites": [["Na", "4e", 0, 0.1212, 0.25], ["Na", "4e", 0, 0.6339, 0.25], ["C", "8f", 0.1132, 0.1022, 0.6157], ["C", "8f", 0.1657, 0.083, 0.4599], ["C", "8f", 0.2135, 0.0473, 0.6699], ["C", "8f", 0.2246, 0.4556, 0.8915], ["O", "8f", 0.0454, 0.1258, 0.6565], ["O", "8f", 0.1535, 0.3596, 0.8571], ["O", "8f", 0.1489, 0.1151, 0.3709], ["N", "8f", 0.101, 0.1347, 0.5164], ["N", "8f", 0.2505, 0.493, 0.9917], ["H", "8f", 0.0377, 0.2005, 0.4791], ["H", "8f", 0.2044, 0.4464, 0.0349], ["H", "8f", 0.2107, 0.0359, 0.2349], ["H", "8f", 0.2483, 0.3221, 0.3021], ["Br", "8f", 0.0847, 0.3701, 0.125]], "relaxed_in": "r²SCAN+rVV10", "starting_structure": "a measured one from the Crystallography Open Database"}, "ground_state": {"method": "r²SCAN+rVV10", "program": "dft", "energy_above_hull_meV_per_atom": 88, "magnetic_order": "none"}, "notes_on_the_results": {"notes": ["The conductivity isn't settled, since the calculation gives its phonons a mean width of 29.2% of their frequencies, counting none as over 100%, which is too wide for the method, whose limit is 8%. That width may be the method's error, since the crystal has stiff bonds, with phonons up to 3255 cm⁻¹, and where such bonds swing, as in a molecular ion, this method can overstate four-phonon scattering. Without four-phonon scattering, whose calculated rates are unsure once they are so high, the mean width would be 4.7%. The fitted force constants give no imaginary phonon.", "The solution itself came to 1.21 W/(m K), as a mean over directions. That and the figures below may be far off, and count as no values. In our tests, crystals that were too anharmonic mostly came out at 0.4 to 0.9 times their measured conductivities, but CuI at 4 times. The force constants were fitted to the forces in 70 randomly displaced supercells, with Born charges found by perturbation theory with r²SCAN.", "By direction, the solution came to 1.27 W/(m K) along a, 1.03 along b and 1.33 along c.", "The heat capacity is 2.55 MJ/(m³ K). In displacements as large as classical thermal motion's, the cubic forces are 18% of the harmonic ones. The strongest bonds set that figure, which says little of a loosely held atom. Over all the modes, most of which carry little heat, the phonons' widths are on average 29.2% of their frequencies, and would be 4.7% without four-phonon scattering. Four-phonon collisions make 51% of the scattering of those that carry the heat.", "Half of the heat is carried by phonons below 36 cm⁻¹, and nine tenths below 90, in a spectrum that reaches 3255 and whose widest gap runs from 1782 to 2996. Half is carried by free paths of over 2.6 nm, in modes that hold 0.52% of the heat capacity. Half is carried by phonons that are faster than 2.0 km/s, and half by those that live longer than 1.3 ps. These medians follow whichever modes still carry the heat, so more scattering can raise them.", "By frequency, in steps of 20 cm⁻¹ from zero, the shares of the heat are 11, 45, 27, 6, 4, 2, 1, 0, 0 and 0%, with 5% above 200. By branch, counted from the lowest at each wavevector, the first 6 carry 24, 26, 17, 10, 4 and 4%, and the other 174 together 17%.", "These are the 8 modes with the largest shares of the heat on this mesh of 90 wavevectors, each with its number of equivalent wavevectors, its frequency, speed and lifetime, and their joint share: branch 3 at q = (1/3, 0, 0), ×2, 34 cm⁻¹, 3.9 km/s, 2.4 ps, 6.4%; branch 2 at q = (1/3, 1/5, 0), ×4, 29 cm⁻¹, 2.6 km/s, 1.8 ps, 4.0%; branch 3 at q = (0, 1/5, 0), ×2, 30 cm⁻¹, 3.0 km/s, 1.8 ps, 3.6%; branch 2 at q = (1/3, 1/5, −1/3), ×4, 31 cm⁻¹, 2.1 km/s, 2.2 ps, 3.3%; branch 1 at q = (1/3, 0, 0), ×2, 18 cm⁻¹, 2.2 km/s, 3.9 ps, 3.3%; branch 2 at q = (0, 1/5, 0), ×2, 19 cm⁻¹, 2.0 km/s, 3.6 ps, 3.1%; branch 2 at q = (1/3, 0, −1/3), ×2, 24 cm⁻¹, 2.3 km/s, 3.1 ps, 3.1%; branch 1 at q = (1/3, 1/5, 0), ×4, 24 cm⁻¹, 1.8 km/s, 2.7 ps, 3.0%. The modes nearest Γ also stand for the longer waves that the mesh misses, so their shares, and those of the lowest frequencies, depend on the mesh. The four-phonon rates are sampled at random, so the lifetime and share of a mode that is scattered mostly that way can be far off.", "It would be 17% higher without four-phonon scattering, the same with one isotope of each element, and the same by relaxation times. Tunnelling between modes gives 89% of it, or 1.1 W/(m K), which is left out of the shares of the heat above. Our own correction for the longest sound waves, which phono3py's mesh samples poorly, gives 2% of the conductivity. In grains of 100 nm, whose walls scatter every phonon, it is 1.20 W/(m K), or 99% as much. That includes 1.1 W/(m K) of tunnelling, which was calculated again with the walls' scattering added to the modes' widths. Of the heat in those grains, tunnelling aside, half is carried below 38 cm⁻¹ and nine tenths below 93, and the lowest three branches carry 66%. With tunnelling, the conductivity within such a grain is 1.26 W/(m K) along a, 1.03 along b and 1.32 along c. Tunnelling isn't calculated again for the mean values without four-phonon scattering and with one isotope of each element, but is held at 1.1 W/(m K).", "By the fitted force constants, the lowest optical mode at Γ is 41 cm⁻¹, moving the atoms mostly along b, with 53% of its kinetic energy on Br, 18% on O, 13% on C and 12% on Na; and the lowest mode of the waves that double the cell, at q = (0, 0, 1/2), is 20 cm⁻¹, moving the atoms mostly along b, with 38% of its kinetic energy on Br, 22% on O, 19% on C and 11% on Na. Under 40 cm⁻¹ the fit can be off by tens of cm⁻¹, and can hide a weak instability. A mode can be low because its atoms are heavy, so these shares needn't show which atom is held most loosely.", "At 600 K its phonons are strongly damped. Heat then also shifts their frequencies, which is left out, and can change the value by a third or more. The widths and the four-phonon share may be too high, and the conductivity too low, since the crystal has stiff bonds, with phonons up to 3255 cm⁻¹, and where such bonds swing, as in a molecular ion, this method can overstate four-phonon scattering. Hydrogen's zero-point motion is large, and its effect on the force constants is left out. In our test, r²SCAN gave LiH 1.5 times its measured conductivity, and NaH 3 times a pressed pellet's.", "A separate calculation of its harmonic spectrum, by frozen waves, found no imaginary mode at its own wavevectors.", "The remaining notes are on the crystal's structure and ground state.", "Its volume ends 5% smaller than in the measured structure from which it began."]}, "run_times": {"this_property": ["Drawing of randomly displaced supercells: 12 s on 4 vCPUs (Intel Xeon).", "r²SCAN+rVV10 single point, 74 runs: from 6 s (180 atoms, 2 k-points) to 58 s (300 atoms, 2 k-points) on 16 vCPUs, summing to 26 min.", "r²SCAN DFPT permittivity and Born charges with their ground state (60 atoms, 16 k-points, further k-points of its own for the field's response): 52 s on 16 vCPUs (Intel Xeon).", "phono3py and FourPhonon, phonon Boltzmann transport with three-phonon scattering and randomly sampled four-phonon processes, after a fit of force constants to given forces (60 atoms, 90 three-phonon q-points): 35 min on 32 vCPUs (Intel Xeon).", "Together these used 26 vCPU-hours."]}}